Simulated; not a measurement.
{"formula": "La3In3Ga", "space_group": "C2/m", "property": "magnetic ground state among collinear orders", "method": {"name": "r²SCAN", "program": "dft", "known_error": "On metals with no moment on V to Ni or in an f shell in our tests, it told rightly whether a magnet has a net moment or is an antiferromagnet in 4 of 7, gave moments to 7 of 18 that have no magnetic order, and made weak magnets' moments several times too large. Its competing phases and elements may have used any of our builds. Put on one zero, their energies agreed within 0.13 meV per atom in nine of ten, but about one magnetic run in fifty ended in another state."}, "notes": ["The moments are spins alone, and a site's is that within a sphere whose radius is about 0.4 of its atom's shortest bond.", "A label such as La1 counts that element's sites, in the structure's order.", "r²SCAN can give a metal moments that are too large, or that the real one lacks, and can choose the wrong order."], "caution": "Some of these results are doubtful; see the notes after them.", "structure": {"cell": {"a": 11.977, "b": 4.663, "c": 15.739, "beta": 108.41}, "sites": [["La", "4i", 0.0166, 0, 0.384], ["La", "4i", 0.1071, 0, 0.9217], ["La", "4i", 0.2372, 0, 0.2316], ["In", "4i", 0.3424, 0, 0.4598], ["In", "4i", 0.3915, 0, 0.923], ["In", "4i", 0.4794, 0, 0.7674], ["Ga", "4i", 0.2758, 0, 0.6197]], "relaxed_in": "r²SCAN", "starting_structure": "a calculated one from the Alexandria database"}, "values": {"magnetic_order": "antiferromagnetic", "kind_of_order_is_decided_in_this_method": false, "net_moment_μB_per_formula_unit": 0.0, "site_moments_μB": {"La1": [0.07, -0.07], "La2": [0.13, -0.13], "La3": [0.15, -0.15]}, "list_of_orders": [{"order": "parallel spins", "energy_meV_per_magnetic_atom": 0}, {"order": "spins opposed in all of the La1–La1 pairs at 3.95 Å and none of the La3–La3 pairs at 7.60 Å", "energy_meV_per_magnetic_atom": 4.3}, {"order": "spins opposed in none of the La1–La1 pairs at 3.95 Å and all of the La3–La3 pairs at 7.60 Å", "energy_meV_per_magnetic_atom": 11.3}]}, "ground_state": {"method": "r²SCAN", "program": "dft", "energy_above_hull_meV_per_atom": 45}, "notes_on_the_results": {"notes": ["By their coarse meshes of k-points, the list's energies can be several meV off.", "The magnetic order is undecided, since the lowest states are too close to rank with confidence. One of them has a net moment of 1.3 μB per formula unit, and the values are for another. Spins are parallel out to 7.93 Å, and opposed in all of the La3–La3 pairs at 8.68 Å and in all at 8.80 Å.", "This is the lowest state found from 25 collinear starts. The list's distances and energies, per magnetic atom, are from rougher runs with fewer k-points, on the structure relaxed from parallel spins. With the two compared states relaxed and with the full k-points, this state lies 0.4 meV per magnetic atom below parallel spins. The list leaves out further states, from +19.8 up. The atoms that count as magnetic here are 2/3 of the La."]}}